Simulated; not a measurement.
{"formula": "Hf", "space_group": "P6_3/mmc", "property": "dilute substitutional solute", "of": {"solute": "Nb"}, "method": {"name": "r²SCAN supercell, relaxed in a fixed cell and corrected for its strain", "program": "dft", "known_error": "In pure non-magnetic metals, plain r²SCAN missed 22 measured heats of solution by 0.13 eV on average and up to 0.5, 32 changes of volume by 0.6 Å³ and up to 3.8, with transition metals' the worst, and 18 bindings with a vacancy by 0.07 eV and up to 0.2, and all three heats at saturation were 0.3 to 0.7 eV too high."}, "notes": ["One atom of Nb took the place of one of Hf in a supercell of 48 atoms that repeats every 10.1 Å, and the atoms were relaxed in the fixed cell.", "No site between the atoms was calculated. Each relaxation kept its starting symmetry, so a lower form with less would have been missed. Zero-point motion and the entropy of vibrations are left out.", "The values leave out spin–orbit coupling."], "caution": "The crystal's structure or ground state is in some doubt; see the notes after the results.", "values": {"replaces": "Hf", "heat_of_solution_from_its_element_eV": 0.59, "heat_of_solution_at_saturation_eV": 0.59, "change_of_volume_Å3_per_solute_atom": -4.1}, "structure": {"cell": {"a": 3.198, "c": 5.047}, "sites": [["Hf", "2c", "1/3", "2/3", 0.25]], "relaxed_in": "r²SCAN", "starting_structure": "a measured one from the Crystallography Open Database"}, "ground_state": {"method": "r²SCAN", "program": "dft", "energy_above_hull_meV_per_atom": 0, "magnetic_order": "none"}, "notes_on_the_results": {"notes": ["Its heat of solution is 0.59 eV, counted from bcc Nb (space group Im-3m). None of the compounds of Nb that were calculated would form first, so the heat at saturation is the same. The higher that is, the less dissolves.", "Relaxing moves the nearest atoms: 12 Hf by 0.02 Å inwards on average. By the cell's stress and the host's bulk modulus, each atom of Nb would shrink the crystal by 4.1 Å³, or 18% of a mean atom's volume. The Nb has next to no moment.", "The remaining notes are on the crystal's structure and ground state.", "Learned potentials relaxed some other structures of this formula and put them higher, and DFT didn't calculate them, so one may still be lower."]}, "run_times": {"this_property": ["Choice of a supercell: 3 s on 16 vCPUs (Intel Xeon).", "r²SCAN single point, 3 runs (2 atoms, 3,888 k-points): 6 to 7 s each on 4 vCPUs (AMD EPYC), summing to 20 s.", "r²SCAN single point, 2 runs (48 atoms): 2.1 min (3×3×3 k-mesh, spin-polarised) and 2.9 min (162 k-points) on 16 vCPUs (AMD EPYC).", "r²SCAN relaxation in a fixed cell, 2 runs (48 atoms, 3×3×3 k-mesh): 83 s (4 steps) and 91 s (3 steps) on 16 vCPUs (AMD EPYC).", "Together these used 2.1 vCPU-hours.", "Its runs, timed or not, include those on the perfect crystal, but not any shared ones behind its elements' energies and its competing phases."]}}